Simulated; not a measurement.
{"formula": "MgBeS2", "space_group": "I-42d", "property": "point defect", "of": {"defect": "Be vacancy"}, "method": {"name": "HSE06 supercell at one k-point, with the atoms held where r²SCAN left them after a search in PBEsol, and corrected for its size", "program": "VASP 6.6.1, with our DFT code for the band gap and the permittivities, and pydefect 0.10.1 for the correction", "known_error": "This sort of defect wasn't checked systematically, but donors' levels deeper than 0.1 eV were 0.3 eV from measured ones on average, and anion vacancies' 0.5 eV; it binds localised holes less deeply than our study in r²SCAN, by up to 2 eV in the widest gaps."}, "notes": ["Charges from +4 to −2 were calculated, in a supercell of 48 atoms whose images lie 9.9 Å apart. There, at one mean-value k-point, away from Γ, VASP relaxed 42 defect structures with PBEsol, and then, with r²SCAN, the best at each charge that the defect held. A relaxation stops, often at its first step in the second functional, once it is predicted to gain under 4 meV more in the first or 8 meV in the second, and that gain is counted. One that runs out of steps may have up to 50 meV left. The size correction (after Kumagai and Oba) uses a static permittivity of 7.1 to 7.4 by axis.", "VASP then ran HSE06 on six of the defect's structures and on the perfect cell, with the atoms held. Those are the states that were stable in r²SCAN or might become so, and the hybrid hasn't tested any other charge. The valence-band top is the perfect cell's highest level, moved by r²SCAN's step from its k-point to the true top, and the gap of 4.2 eV is HSE06's by our DFT code.", "Only the nearest neighbours are listed, so longer bonds may be left out.", "The remaining notes are on the crystal's structure and ground state.", "The gap in r²SCAN is typically 20 to 30% too narrow, by our tests."], "caution": "Some of these results are doubtful; see the notes after them.", "structure": {"cell": {"a": 5.361, "c": 10.105}, "sites": [["Mg", "4a", 0, 0, 0], ["Be", "4b", 0, 0, 0.5], ["S", "8d", 0.2986, 0.25, 0.125]], "relaxed_in": "r²SCAN", "starting_structure": "a calculated one from the Alexandria database"}, "values": {"host_band_gap_eV": 4.18, "stable_charges": null, "transition_levels": [{"charges": "+2/0", "above_valence_band_eV": null, "below_conduction_band_eV": null}, {"charges": "0/-2", "above_valence_band_eV": 1.74, "below_conduction_band_eV": 2.44}]}, "ground_state": {"method": "r²SCAN", "program": "our DFT code", "energy_above_hull_meV_per_atom": 63, "magnetic_order": "none"}, "notes_on_the_results": {"notes": ["As the Fermi level rises through the gap, the defect's charge seems to go from +2 to 0, then −2. (+2/0) isn't settled: at a charge of +1, no state was found that holds its electron, but with a calculated band mass of 0.41 free-electron masses that would be bound too tightly for a hydrogen-like model. Whatever that state's energy, the charges +2 and 0 cross 0.91 eV above the valence-band top and 3.28 eV below the conduction-band bottom. The charge of 0 may not be stable at all, since the state at a charge of +1 may lie lower. (0/−2) lies 1.74 eV above the valence-band top and 2.44 eV below the conduction-band bottom. It takes more than one electron at once, but there the charge −1 lies 0.05 eV higher, so near that a negative U isn't shown.", "Counting from the valence-band top, the study from r²SCAN's energies, in the same gap, has (+2/0) unsettled at 0.85 eV; (0/−1) unsettled at 1.18 eV; (−1/−2) at 2.22 eV. That study's energy at a charge of −1 isn't plain r²SCAN's, whose self-interaction tends to spread a carrier. The trapped hole's energy is taken from its orbital, as calculated in the same structure without that carrier.", "At a charge of −2, its 4 nearest S (at first 2.13 Å away) move about 0.1 Å outwards. At a charge of 0, one S atom nearby moves 1.1 Å, and then has 1 S at 2.12 Å and 2 Mg at 2.49 to 2.54 Å. At a charge of +2, one S atom nearby moves 1.8 Å towards the site, and then has 2 S at 2.09 Å.", "With self-interaction taken out, the study in r²SCAN traps a hole 2.22 eV from the valence-band top, at a charge of −1. Methods can differ by half an eV or more on such a carrier, even on one structure.", "At a charge of +1 and 0 at least one starting structure didn't settle, or rearranged the whole cell, and is left out. At a charge of 0 or above, the vacancy's holes can bond the anions around it in many ways. So further starting structures brought those anions together, or moved one towards the empty site. The most promising new structures, if any, were also relaxed in r²SCAN, and count where it finds them clearly lower. A still lower one isn't ruled out.", "HSE06 often makes so wide a gap too narrow, by a few tenths of an eV or, in the widest, by over 2 eV, so levels may lie further from one edge or both than is given, and one just inside the true gap may be missed."]}, "run_times": {"this_property": ["Our DFT code, r²SCAN single point (8 atoms, 75 k-points): 3 s on 4 vCPUs (Intel Xeon 6975P-C).", "Our DFT code, HSE06 single point (8 atoms, 32 k-points): 5 s on 16 vCPUs (AMD EPYC).", "Our DFT code, r²SCAN single point with band energies (8 atoms, 147 k-points, bands at 4 k-points): 3 s on 4 vCPUs (Intel Xeon 6975P-C).", "Our DFT code, r²SCAN DFPT Γ-point phonons, permittivity and Born charges with their ground state (8 atoms, 75 k-points, further k-points of its own for the field's response): 24 s on 4 vCPUs (AMD EPYC).", "pydefect, finite-size charge corrections, 54 runs: 2 to 4 s each on 4 vCPUs, summing to 1.9 min.", "Its runs, timed or not, include those on the perfect crystal, and the semilocal search for the defect's structures."]}}